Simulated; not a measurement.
{"step": "HCOOH* → CHOH* + O*", "covered_by": "N(CH3)2*, 4 in the cell, or 3.6 a nm²", "face": "Mo(321)", "about": "Part of a network of reactions for the thermal atomic layer deposition of Mo on itself. The slab was cut from the crystal at rev-vdW-DF2's lattice (a = 3.149 Å), and is 8.2 Å thick, with its lowest 45% of atoms held. It has narrow (110) terraces, between close-packed steps. In rev-vdW-DF2's tests of this slab with Cl, CO and an adatom, a finer k-mesh than the energies' moved an energy of adsorption by up to 0.02 eV (0.9%), a wider cell (where the site was the same) by 0.010 eV (0.5%), and more held layers by 0.007 eV (0.4%), where the percentages are of those energies' mean size.", "method": "Plane-wave PAW DFT in our DFT code. rev-vdW-DF2 made the structures and vibrations, from starts that learned potentials proposed, and r²SCAN+rVV10, optB88-vdW and RPBE are single points on those structures. optB88-vdW is close kin to rev-vdW-DF2, so their agreement shows little. RPBE has no dispersion, so it binds large fragments too weakly, to the slab and to each other. A star marks what is adsorbed. Energies are electronic, with no zero-point energy unless they say so. PET-MAD ran with D3 dispersion. The slab is Mo66, with its lowest 30 atoms held, in a cell of 1.11 nm² by 25 Å, with a dipole correction. Its k-mesh is 2×2 shifted for structures and 3×3 for energies, which are extrapolated from a Gaussian smearing of 0.2 eV. Each energy had a search for lower electronic states. rev-vdW-DF2's also tested for a magnet, and the other methods have spin only where it found one. In a bond or a structure the slab's atoms are marked (s) and the layer's (l), and z is from the slab's highest atom under the layer alone. Atoms count as bonded within 1.22 times the sum of their covalent radii plus 0.1 Å, and hollows of different stacking aren't told apart. Wavenumbers are with the slab held still, so by the reduced mass the stretch of a bond to one of its atoms is too low, by up to about half where that atom is much the lighter. The layer is held still too, so the stretch of a heavy atom's bond to one of its light atoms can be several times too low. The layer's copies are spectators, and whatever the equation names is added to them. Every structure has that same count, which stay whole on the slab but are arranged anew, and its energy is taken against the layer alone, as its own search arranged it, which needn't be the lowest way. What is added can squeeze the spectators into the rest of a small cell, which can cost more than on a wide face at this coverage. Only a metal atom that is added, bare or in a complex, may bond to spectators, and not if one of its ligands is their like. Any other bond to one counts as another species, and so as another step. Whether such a layer would form, or last at a process's temperature, isn't tested here. Each reactant and product is at its lowest found, in a cell of its own with the whole layer.", "the_layer_alone_in_rev-vdW-DF2": {"copies_by_their_bonds": {"N to 2 Mo": 4}}, "search": "The learned potential PET-MAD began 18 scans and 40 guesses with the bonds half made, tried tops in 64 further arrangements of the spectators, and refined the lowest. Another search began from a low pose of HCOOH* that DFT had relaxed. DFT tried only the lowest few paths, and a lower one may exist. Moves between sites, of the spectators too, are taken to be faster than the step.", "known_errors": ["Against 15 barriers of small molecules on Ru, Rh, Ir and NiAl, derived from measurements (three are those of functionals that match molecular beams, one of them RPBE), the mean absolute error was 0.41 eV (46% of the mean size) in rev-vdW-DF2, 0.50 (55%) in r²SCAN+rVV10, 0.35 (39%) in optB88-vdW and 0.16 (18%) in RPBE. On average rev-vdW-DF2 put the 7 from the gas 0.56 eV (77%) too low, the 5 splittings on the surface 0.29 eV (31%) too low and the 3 recombinations 0.28 eV (22%) too high. In rev-vdW-DF2, 29 differences between them of over 0.2 eV (0.87 on average) were 58% off, and 86% had the right sign. So rev-vdW-DF2 missed our pass mark (0.2 eV and 25%, with differences under 50% off and 85% right in sign). RPBE met it. Trends between faces are barely tested. No measured case had a halogen, a precursor or a large ligand, or was on Mo or a silicide.", "That check is of clean faces. Among spectators only two values were checked, water's binding among O on Ru and CO's barrier to burning among O on Rh (with 0.44 of a layer, against the measured 0.5), and the mean absolute error was 0.18 eV (20% of the mean size) in rev-vdW-DF2, 0.33 (37%) in r²SCAN+rVV10, 0.18 (21%) in optB88-vdW and 0.27 (30%) in RPBE. These are too few for a pass.", "A lower arrangement may exist. A fragment that is no step's reactant has seldom had such a start.", "Of 161 random states and tops on covered faces, a search twice as long from another seed found one lower by over 0.1 eV for 29 (18%), by 1.12 eV at most, and only a higher one for 25. It found one for 1 of the 2 that had none.", "In 14 random cases with no spin in the narrower cells, VASP's r²SCAN+rVV10 gave the saddles' heights over their two ends within 0.008 eV of this program's on average (1.0% of their mean size), and 0.04 eV at worst."], "outcome": "The top is a saddle that was converged on DFT's forces, with a negative curvature along its mode. DFT relaxations from its two sides gave the structures before and after it. Those could stop at 0.05 eV/Å, so either may be a shelf and no true minimum.", "top_above_the_reactants_eV": {"covered": {"rev-vdW-DF2": 0.47, "r²SCAN+rVV10": 0.52, "optB88-vdW": 0.47, "RPBE": 0.4, "range": "0.12 eV, 26% of their mean size (0.05 eV without RPBE)"}, "clean": {"rev-vdW-DF2": 0.4, "r²SCAN+rVV10": 0.44, "optB88-vdW": 0.39, "RPBE": 0.89}}, "top_above_the_free_molecule_eV": {"covered": {"rev-vdW-DF2": -1.01, "r²SCAN+rVV10": -1.26, "optB88-vdW": -1.06, "RPBE": 0.29, "range": "1.55 eV, 171% of their mean size (0.25 eV without RPBE)", "signs": "differ, but only by RPBE's"}, "clean": {"rev-vdW-DF2": -1.36, "r²SCAN+rVV10": -1.6, "optB88-vdW": -1.37, "RPBE": -0.18}}, "top_above_the_products_eV": {"covered": {"rev-vdW-DF2": 1.43, "r²SCAN+rVV10": 1.49, "optB88-vdW": 1.37, "RPBE": 1.25, "range": "0.24 eV, 17% of their mean size (0.12 eV without RPBE)"}, "clean": {"rev-vdW-DF2": 1.51, "r²SCAN+rVV10": 1.57, "optB88-vdW": 1.49, "RPBE": 1.65}}, "reaction_energy_eV": {"covered": {"rev-vdW-DF2": -0.96, "r²SCAN+rVV10": -0.97, "optB88-vdW": -0.9, "RPBE": -0.86, "range": "0.11 eV, 12% of their mean size (0.07 eV without RPBE)", "signs": "agree"}, "clean": {"rev-vdW-DF2": -1.11, "r²SCAN+rVV10": -1.12, "optB88-vdW": -1.1, "RPBE": -0.76}}, "rise_of_the_top_from_the_clean_face_eV": {"rev-vdW-DF2": 0.35, "r²SCAN+rVV10": 0.34, "optB88-vdW": 0.31, "RPBE": 0.46, "range": "0.15 eV, 41% of their mean size (0.04 eV without RPBE)", "signs": "agree"}, "rates": {"about": "By transition-state theory, at kT/h over the highest in free energy of the top and the two sides, with no tunnelling, diffusion or count of equivalent paths. Where two fragments meet, a constant is per site, and is to be multiplied by both coverages. The adsorbate's atoms vibrate harmonically on a rigid slab, with imaginary modes and those under 50 cm⁻¹ raised to that, which understates the entropy of what is loosely bound. They leave out the layer's own vibrations and the entropy of its arrangements.", "°C": [200, 300, 400], "forward": {"rev-vdW-DF2_zero_point_change_to_the_top_eV": -0.04, "rev-vdW-DF2_prefactor_over_the_top_at_300_°C_per_s": "1.2e+13", "log10_rate_constant_per_s": {"rev-vdW-DF2": [8.4, 9.2, 9.8], "r²SCAN+rVV10": [7.8, 8.8, 9.5], "optB88-vdW": [8.4, 9.2, 9.8], "RPBE": [9.2, 9.9, 10.4], "range": [1.4, 1.1, 0.9], "range_without_RPBE": [0.6, 0.4, 0.3]}}, "backward": {"rev-vdW-DF2_zero_point_change_to_the_top_eV": 0.06, "rev-vdW-DF2_prefactor_over_the_top_at_300_°C_per_s": "8.7e+12", "log10_rate_constant_per_s": {"rev-vdW-DF2": [-2.9, -0.1, 1.8], "r²SCAN+rVV10": [-3.6, -0.7, 1.4], "optB88-vdW": [-2.3, 0.3, 2.2], "RPBE": [-1.1, 1.4, 3.1], "range": [2.5, 2.1, 1.7], "range_without_RPBE": [1.3, 1.0, 0.8]}}, "from_the_gas": {"about": "Of an ideal gas that is trapped at every collision, and then either leaves or takes this step, on 15 sites a nm². It assumes a free way to where the path begins, which may be a ready hole in the layer, so the real chance may be orders of magnitude lower.", "collisions_per_site_and_s_at_10_Pa": [12000.0, 11000.0, 10000.0], "log10_chance_per_collision_if_the_way_in_is_free": {"rev-vdW-DF2": [0.0, 0.0, 0.0], "r²SCAN+rVV10": [0.0, 0.0, 0.0], "optB88-vdW": [0.0, 0.0, 0.0], "RPBE": [-7.8, -7.3, -6.8], "range": [7.8, 7.3, 6.8], "range_without_RPBE": [0.0, 0.0, 0.0]}}}, "in_rev-vdW-DF2": {"apart": {"HCOOH*": "O to 2 Mo; C to 1 Mo; O to 1 Mo", "CHOH*": "C to 3 Mo; H to 1 Mo; O to 1 Mo", "O*": "O to 3 Mo"}, "along_the_path": {"before": {"eV_against_the_top_on_the_structures_mesh": -0.47, "parting_O1–C2_Å": 1.4, "bonded": "O to 2 Mo; C to 1 Mo; O to 1 Mo"}, "top": {"eV_against_the_top_on_the_structures_mesh": 0.0, "parting_O1–C2_Å": 1.81, "bonded": "O to 3 Mo; C to 1 Mo"}, "after": {"eV_against_the_top_on_the_structures_mesh": -1.41, "parting_O1–C2_Å": 4.21, "bonded": "O to 2 Mo; C to 3 Mo; H to 1 Mo; O to 1 Mo"}}, "at_the_top": {"bonds_to_the_slab_Å": {"O1–Mo(s)": [2.08, 2.09, 2.25], "C2–Mo(s)": [2.13]}, "own_bonds_Å": {"C2–H3": 1.1, "C2–O4": 1.34, "O4–H5": 1.0}, "bader_charge_e": -1.08, "bader_charges_e": {"O1": -1.0, "C2": 0.5, "H3": 0.04, "O4": -1.12, "H5": 0.51}, "work_function_eV": {"the_layer_alone": 3.26, "with_it": 3.38}, "wavenumbers_cm-1": "228i 108 180 254 306 385 453 510 679 1006 1160 1199 1358 3001 3050", "to_the_nearest_spectators_Å": ["H3–H(l) 2.22", "H5–H(l) 2.41", "C2–H(l) 2.57"], "structure_Å": "O1 0.00 0.00 0.93; C2 -1.32 -1.20 1.20; H3 -1.81 -0.60 1.98; O4 -0.87 -2.34 1.75; H5 -0.71 -2.98 1.00; Mo(s) -1.20 -0.65 -0.86; Mo(s) 1.77 -0.25 -0.15; Mo(s) -0.24 1.75 -0.17; H(l) -2.35 1.54 2.28; H(l) 0.19 -5.06 1.83; H(l) -3.81 -1.47 1.81"}}, "doubts": ["The barrier to getting through the layer from the gas has no estimate here, and may be what limits this step.", "Some of these results are doubtful; see the notes after them."], "notes_on_the_results": {"doubts": ["In rev-vdW-DF2 1 of 6 starts of CHOH* didn't stay as they were. The lowest of those became COH* + H*, 0.01 eV above the given state, which may be short-lived."]}, "run_times": ["a search for a fragment's layers with the learned potential PET-MAD (156 atoms): 4,475 s on 16 vCPUs (AMD EPYC).", "anneals by molecular dynamics, and relaxations with a learned potential, and not DFT (102 atoms): 119 s on one shared H100.", "relaxations with a learned potential, and not DFT (102 atoms): 2 s on one shared H100.", "rev-vdW-DF2 relaxation of a slab in our DFT code, 5 runs (102 atoms): 130 to 244 s each on 16 vCPUs (AMD EPYC, Intel Xeon).", "rev-vdW-DF2 single point on a slab in our DFT code, with a search for lower electronic states, 3 runs (102 to 107 atoms): 28 to 1,339 s each on 16 vCPUs (AMD EPYC, Intel Xeon).", "a search for a fragment's poses with the learned potential PET-MAD (71 atoms): 361 s on 16 vCPUs (Intel Xeon).", "a search for a step's saddles with the learned potential PET-MAD, 3 runs (71 to 107 atoms): 715 to 1,367 s each on 16 vCPUs (Intel Xeon).", "a search for a fragment's poses among spectators with the learned potential PET-MAD (107 atoms): 609 s on 16 vCPUs (AMD EPYC).", "rev-vdW-DF2 search for a saddle and its ends in our DFT code, with the learned potential PET-MAD choosing the steps, 2 runs (107 atoms): 2,886 to 2,910 s each on 16 vCPUs (AMD EPYC, Intel Xeon).", "r²SCAN+rVV10 single point on a slab in our DFT code, with a search for lower electronic states, 2 runs (102 to 107 atoms): 228 to 463 s each on 16 vCPUs (AMD EPYC, Intel Xeon).", "optB88-vdW single point on a slab in our DFT code, with a search for lower electronic states, 2 runs (102 to 107 atoms): 95 to 185 s each on 16 vCPUs (AMD EPYC, Intel Xeon).", "RPBE single point on a slab in our DFT code, with a search for lower electronic states, 2 runs (102 to 107 atoms): 65 to 81 s each on 16 vCPUs (AMD EPYC, Intel Xeon).", "rev-vdW-DF2 force constants of an adsorbate by finite differences in our DFT code (107 atoms): 1,202 s on 16 vCPUs (Intel Xeon)."]}